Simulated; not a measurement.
{"step": "SiClCH3* → CH3* + SiCl*", "face": "tetragonal WSi₂(112)", "about": "Part of a network of reactions for the thermal atomic layer deposition of WSi2 on itself. The slab was cut from the crystal at rev-vdW-DF2's lattice (a = 3.226, c = 7.858 Å), and is 8.4 Å thick, with its lowest 57% of atoms held and Si outermost. In rev-vdW-DF2 it had the lowest surface energy of 19 endings of 9 low-index faces that aren't polar, each in its smallest cell, at chemical potentials midway between those of the film's equilibria with its two neighbouring solids. In rev-vdW-DF2's tests of this slab with Cl, CO and an adatom, a finer k-mesh than the energies' moved an energy of adsorption by up to 0.005 eV (0.3%), a wider cell (where the site was the same) by 0.04 eV (2.4%), and more held layers by 0.09 eV (5.5%), where the percentages are of those energies' mean size. Its outer atoms shift off their symmetric places, in patterns that lie within 0.02 eV a cell of one another. The film is taken to be this form of the crystal, though it may grow in another, or be amorphous.", "method": "Plane-wave PAW DFT in our DFT code. rev-vdW-DF2 made the structures and vibrations, from starts that learned potentials proposed, and r²SCAN+rVV10, optB88-vdW and RPBE are single points on those structures. optB88-vdW is close kin to rev-vdW-DF2, so their agreement shows little, and RPBE has no dispersion, so it binds large fragments too weakly. A star marks what is adsorbed. Each fragment is alone in its cell on a clean face, where a film that grows is crowded and rough. Energies are electronic, with no zero-point energy unless they say so. The slab is W24Si60, with its lowest 48 atoms held, in a cell of 1.24 nm² by 25 Å, with a dipole correction. Its k-mesh is 2×2 shifted for structures and 3×3 for energies, which are extrapolated from a Gaussian smearing of 0.2 eV. Each energy had a search for lower electronic states. rev-vdW-DF2's also tested for a magnet, and the other methods have spin only where it found one. Wavenumbers are with the slab held still, so by the reduced mass the stretch of a bond to one of its atoms is too low, by up to about half where that atom is much the lighter. Reactants and products are each at their lowest found, and apart, from runs that aren't among those timed here. Atoms count as bonded within 1.22 times the sum of their covalent radii plus 0.1 Å, and hollows of different stacking aren't told apart.", "search": "The learned potential PET-MAD began 18 scans and 40 guesses with the bonds half made, and refined the lowest, which it also tried at 24 other places. Another learned potential climbed from 32 copies of the lowest tops. DFT tried 2 of the lowest paths, and a lower one may exist. Moves between sites and conformers are taken to be faster than the step. One calculator jumped between all these structures, which is the likely cause of any warning on its trajectory's energy.", "known_errors": ["Against 15 barriers of small molecules on Ru, Rh, Ir and NiAl, derived from measurements (three are those of functionals that match molecular beams, one of them RPBE), the mean absolute error was 0.41 eV (46% of the mean size) in rev-vdW-DF2, 0.50 (55%) in r²SCAN+rVV10, 0.35 (39%) in optB88-vdW and 0.16 (18%) in RPBE. On average rev-vdW-DF2 put the 7 from the gas 0.56 eV (77%) too low, the 5 splittings on the surface 0.29 eV (31%) too low and the 3 recombinations 0.28 eV (22%) too high. In rev-vdW-DF2, 29 differences between them of over 0.2 eV (0.87 on average) were 58% off, and 86% had the right sign. So rev-vdW-DF2 missed our pass mark (0.2 eV and 25%, with differences under 50% off and 85% right in sign). RPBE met it. Trends between faces are barely tested. No measured case had a halogen, a precursor or a large ligand, or was on Mo or a silicide.", "A random 162 steps were searched again on PET-MAD alone, about three times as hard and from another seed. In rev-vdW-DF2 its top was over 0.1 eV lower (about 14% of a typical barrier) in 24, and that much higher in 11. Only 10 of the lower ones were converged saddles that lead to the products, and those were at most 0.5 eV lower.", "As a test of the program alone, VASP made r²SCAN+rVV10 single points on the same structures for 1099 steps of smaller fragments without spin. Its barriers differed from our DFT code's by a mean 0.004 eV (0.6% of their mean size), and by at most 0.03."], "outcome": "The top is a saddle that was converged on DFT's forces, with a negative curvature along its mode. DFT relaxations from its two sides gave the structures before and after it. Those could stop at 0.05 eV/Å, so either may be a shelf and no true minimum.", "top_above_the_reactants_eV": {"rev-vdW-DF2": 1.24, "r²SCAN+rVV10": 1.26, "optB88-vdW": 1.37, "RPBE": 1.32, "range": "0.13 eV, 10% of their mean size (0.13 eV without RPBE)"}, "reaction_energy_eV": {"rev-vdW-DF2": -0.12, "r²SCAN+rVV10": -0.15, "optB88-vdW": -0.11, "RPBE": -0.23, "range": "0.12 eV, 79% of their mean size (0.04 eV without RPBE)", "signs": "agree"}, "rates": {"about": "By transition-state theory, at kT/h over the highest in free energy of the top and the two sides, with no tunnelling, diffusion or count of equivalent paths. Where two fragments meet, a constant is per site, and is to be multiplied by both coverages. The adsorbate's atoms vibrate harmonically on a rigid slab, with imaginary modes and those under 50 cm⁻¹ raised to that, which understates the entropy of what is loosely bound.", "°C": [200, 300, 400], "forward": {"rev-vdW-DF2_zero_point_change_to_the_top_eV": -0.04, "rev-vdW-DF2_prefactor_over_the_top_at_300_°C_per_s": "2.8e+12", "log10_rate_constant_per_s": {"rev-vdW-DF2": [-0.3, 2.0, 3.6], "r²SCAN+rVV10": [-0.5, 1.8, 3.4], "optB88-vdW": [-1.7, 0.8, 2.6], "RPBE": [-1.2, 1.2, 2.9], "range": [1.4, 1.2, 1.0], "range_without_RPBE": [1.4, 1.2, 1.0]}}, "backward": {"rev-vdW-DF2_zero_point_change_to_the_top_eV": -0.03, "rev-vdW-DF2_prefactor_over_the_top_at_300_°C_per_s": "2.0e+12", "log10_rate_constant_per_s": {"rev-vdW-DF2": [-1.8, 0.7, 2.5], "r²SCAN+rVV10": [-2.4, 0.2, 2.0], "optB88-vdW": [-3.0, -0.3, 1.6], "RPBE": [-3.9, -1.1, 1.0], "range": [2.1, 1.8, 1.5], "range_without_RPBE": [1.2, 1.0, 0.9]}}}, "in_rev-vdW-DF2": {"apart": {"SiClCH3*": "Si to 1 Si and 1 W", "CH3*": "C to 1 Si", "SiCl*": "Si to 2 Si and 1 W"}, "along_the_path": {"before": {"eV_against_the_top_on_the_structures_mesh": -0.21, "parting_C1–Si5_Å": 1.92, "bonded": "Si to 3 Si and 1 W"}, "top": {"eV_against_the_top_on_the_structures_mesh": 0.0, "parting_C1–Si5_Å": 2.11, "bonded": "C to 1 Si; Si to 4 Si and 1 W"}, "after": {"eV_against_the_top_on_the_structures_mesh": -1.31, "parting_C1–Si5_Å": 3.48, "bonded": "C to 1 Si; Si to 4 Si and 2 W"}}, "at_the_top": {"bonds_to_the_slab_Å": {"C1–Si(s)": [2.29], "Si5–Si(s)": [2.4, 2.54, 2.64, 2.89], "Si5–W(s)": [2.62]}, "own_bonds_Å": {"C1–H2": 1.1, "C1–H3": 1.11, "C1–H4": 1.1, "C1–Si5": 2.11, "Si5–Cl6": 2.13}, "bader_charge_e": -0.3, "bader_charges_e": {"C1": -0.69, "H2": 0.05, "H3": 0.04, "H4": 0.06, "Si5": 0.97, "Cl6": -0.73}, "work_function_eV": {"clean": 4.63, "with_it": 4.41}, "d_band_centre_of_the_bonded_atoms_when_clean_eV": -0.31, "largest_move_of_a_slab_atom_Å": 0.86, "wavenumbers_cm-1": "132i 60 108 130 178 190 242 264 382 473 634 714 1202 1358 1371 2894 2962 3039", "structure_Å": "C1 0.00 0.00 2.04; H2 0.41 0.80 2.67; H3 -1.09 0.16 1.97; H4 0.09 -0.99 2.52; Si5 1.59 -0.25 0.67; Cl6 2.95 -0.43 2.30; Si(s) -0.52 0.59 -0.11; Si(s) 2.36 -0.77 -1.80; W(s) 1.55 1.64 -1.15; Si(s) 3.99 0.85 -0.52; Si(s) 0.66 -2.34 -0.44"}}, "notes_on_the_results": {"doubts": ["The top moves an atom of the slab by 0.86 Å, so it doesn't simply lie on the face as that was cut."]}, "run_times": ["a search for a fragment's poses with the learned potential PET-MAD (90 atoms): 392 s on 16 vCPUs (AMD EPYC).", "a search for a step's saddles with the learned potential PET-MAD (90 atoms): 562 s on 16 vCPUs (AMD EPYC).", "rev-vdW-DF2 search for a saddle and its ends in our DFT code, with the learned potential PET-MAD choosing the steps (90 atoms): 680 s on 16 vCPUs (AMD EPYC).", "rev-vdW-DF2 relaxation of a slab in our DFT code (84 atoms): 26 s on 16 vCPUs (AMD EPYC).", "rev-vdW-DF2 single point on a slab in our DFT code, with a search for lower electronic states, 3 runs (84 to 90 atoms): 16 to 229 s each on 16 vCPUs (AMD EPYC).", "r²SCAN+rVV10 single point on a slab in our DFT code, with a search for lower electronic states, 2 runs (84 to 90 atoms): 82 to 128 s each on 16 vCPUs (AMD EPYC).", "optB88-vdW single point on a slab in our DFT code, with a search for lower electronic states, 2 runs (84 to 90 atoms): 29 to 36 s each on 16 vCPUs (AMD EPYC).", "RPBE single point on a slab in our DFT code, with a search for lower electronic states, 2 runs (84 to 90 atoms): 19 to 40 s each on 16 vCPUs (AMD EPYC).", "searches for saddles and their ends with a learned potential, and not DFT (90 atoms): 22 s on one shared H100.", "rev-vdW-DF2 force constants of an adsorbate by finite differences in our DFT code (90 atoms): 379 s on 16 vCPUs (AMD EPYC)."]}